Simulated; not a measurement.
{"material": "amorphous Al₉₅La₅ oxide", "nominal_atomic_percent": {"Al": 38.0, "La": 2.0, "O": 60.0}, "how_its_cells_were_made": "The learned potential PET-MAD-S 1.6 cooled 6 melts of about 100 atoms (starting temperature 3100 to 3600 K) at 68 to 80 K/ps, with its pressure corrected to DFT's, to 45% of their starting temperature, and then to 300 K in a few ps. VASP, in r²SCAN+rVV10 without spin, then relaxed each glass's atoms and volume at 0 K. Springs kept the hot anions from pairing. So fast a quench leaves more disorder than a real glass has, and the composition may really crystallise or unmix.", "cell": "Number 5 of 6. One cell's values scatter about the glass's.", "atoms_in_the_cell": {"Al": 38, "La": 2, "O": 60}, "structure": {"method": "A learned potential's quench, last relaxed in r²SCAN+rVV10 by our DFT code.", "cubic_cell_side_angstrom": 10.313, "positions_angstrom": {"Al": [[0.42, 3.82, 6.25], [6.05, 8.46, 8.74], [5.26, 10.2, 3.69], [7.85, 7.0, 6.79], [4.56, 2.19, 5.66], [0.36, 9.89, 4.33], [4.03, 5.72, 7.87], [9.77, 7.44, 5.06], [4.42, 2.68, 8.59], [9.52, 5.03, 8.77], [6.62, 10.05, 1.08], [5.04, 7.49, 2.94], [9.4, 1.92, 7.81], [2.8, 4.9, 5.17], [4.32, 6.82, 0.28], [3.82, 4.58, 2.33], [0.71, 0.19, 10.04], [2.17, 8.55, 1.88], [7.47, 2.9, 10.24], [8.26, 10.01, 9.48], [1.99, 1.15, 7.08], [7.76, 2.63, 5.37], [6.54, 5.03, 8.63], [3.36, 10.13, 9.62], [7.39, 5.91, 1.36], [8.61, 5.08, 4.37], [5.14, 8.26, 5.72], [9.91, 7.53, 0.61], [0.2, 3.16, 0.82], [4.8, 1.99, 1.16], [1.05, 5.66, 2.81], [5.54, 5.08, 5.19], [6.98, 0.38, 6.52], [2.67, 9.15, 5.01], [8.73, 1.46, 2.54], [8.1, 8.63, 2.79], [6.7, 3.63, 2.95], [2.32, 4.93, 9.77]], "La": [[1.92, 1.97, 3.28], [1.26, 7.51, 7.63]], "O": [[7.22, 1.01, 10.23], [8.86, 2.64, 1.21], [0.7, 4.27, 9.86], [5.53, 5.17, 7.03], [1.66, 0.35, 5.52], [6.34, 8.76, 2.81], [0.69, 2.35, 7.23], [6.25, 7.76, 7.08], [3.42, 4.12, 8.63], [1.8, 9.6, 3.25], [7.11, 9.88, 8.03], [10.24, 5.95, 4.14], [3.54, 2.88, 1.94], [8.78, 3.24, 8.78], [7.59, 4.9, 10.25], [3.41, 5.28, 0.81], [1.66, 3.61, 5.08], [0.81, 4.04, 2.22], [2.84, 6.55, 9.13], [10.07, 1.08, 3.6], [0.98, 7.18, 1.76], [4.18, 1.19, 4.31], [6.21, 1.97, 6.18], [9.82, 9.2, 0.12], [0.97, 1.6, 0.77], [9.27, 8.82, 4.05], [3.71, 7.77, 1.72], [9.26, 3.67, 5.34], [6.22, 3.0, 1.33], [0.32, 5.18, 7.32], [7.08, 8.76, 10.21], [1.11, 8.22, 5.22], [6.04, 3.3, 8.97], [4.51, 8.86, 9.48], [6.18, 9.75, 5.26], [8.14, 10.22, 2.03], [7.97, 4.87, 2.69], [7.01, 4.2, 4.89], [9.37, 7.9, 6.78], [3.66, 1.82, 7.16], [8.01, 5.67, 7.88], [5.21, 0.45, 1.92], [2.15, 9.58, 0.47], [5.37, 6.39, 9.17], [5.29, 6.77, 4.65], [10.02, 6.62, 9.49], [8.08, 6.61, 5.08], [9.66, 0.6, 8.85], [7.47, 2.11, 3.63], [5.27, 4.59, 3.25], [4.2, 3.87, 5.33], [3.59, 8.75, 6.47], [8.52, 1.3, 6.38], [2.92, 6.01, 6.49], [8.52, 7.27, 1.71], [2.72, 5.49, 3.47], [4.15, 8.82, 4.02], [5.75, 6.53, 1.53], [1.95, 0.12, 8.53], [4.14, 1.45, 9.88]]}}, "density": {"method": "The volume that VASP's r²SCAN+rVV10 gave after the learned potential's quench.", "known_error": "It was 4% from the measured density (root mean square) in 45 oxide glasses and dense films.", "g_per_cm3": 3.43}, "thermal_conductivity": {"method": "Calculated by the harmonic theory of Allen and Feldman, in r²SCAN+rVV10 without spin, by our plane-wave PAW DFT code. That relaxed the cell's atoms again at its volume, to 0.003 eV/Å, and found its force constants by perturbation theory, at 500 eV and Γ. They were interpolated to 4×4×4 wavevectors, with the long-ranged forces of the Born charges. A mode's diffusivity sums its couplings to the others by the heat flux, and we gave that sum's delta function a Gaussian's standard deviation of 1.5 meV, which is four spacings of the lower half of the modes. The modes have Bose–Einstein statistics, and the structure is frozen at every temperature. Anharmonicity, the long free paths of sound waves, any electrons' heat and a film's interfaces are left out.", "known_error": "It usually reads low, and it failed its check on films. For about 55 bulk oxide glasses at room temperature, it gave a median 0.8 of the measured value, and 0.65 to 1.1 for eight in ten. About a quarter of those were measured as diffusivities, which we multiplied by our own heat capacities. For 19 oxide and nitride films the median was 0.8 too, but that range was 0.5 to 1.6, and it predicted the changes between one laboratory's films no better than assuming none. In–Zn and In–Ga–Zn oxides read 0.45 to 0.75, and no oxide of Hf or Zr could be checked. Other temperatures are nearly unchecked, and the cold values can be much lower still, as Si₃N₄'s was at 100 K.", "at_300_k_w_per_m_k": 1.44, "along_x_y_and_z_at_300_k_w_per_m_k": [1.46, 1.36, 1.49], "by_temperature_w_per_m_k": {"100 K": 0.532, "150 K": 0.857, "200 K": 1.11, "250 K": 1.3, "300 K": 1.44, "400 K": 1.62, "500 K": 1.72, "600 K": 1.78}}, "dielectric_response": {"method": "Perturbation theory in r²SCAN+rVV10 by our DFT code, on a shifted 2×2×2 mesh, with the ions' part from the harmonic modes at Γ. One soft mode can dominate that part in a cell.", "known_error": "These weren't themselves checked against measurements. In 356 oxide cells both constants were a median 2% above those of a method in VASP, whose static constant erred by about 25% against measured oxides. That one was 1.6 to 1.8 times too high for five of nine films with much La or Zr, and only 0.4 to 0.6 of the four highest measured constants, those of Nb₂O₅, SrTa₂O₆, LaLuO₃ and a bismuth borate.", "electronic_dielectric_constant": 2.92, "static_dielectric_constant": 8.59, "mean_born_charges_e": {"Al": 2.75, "La": 3.92, "O": -1.88}}, "run_times": ["r²SCAN+rVV10 relaxation, perturbation theory with a field and Allen–Feldman sums in our DFT code (100 atoms): 339 s on 16 vCPUs (AMD EPYC)."]}